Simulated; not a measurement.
{"formula": "CrNi2Pd", "space_group": "P4/mmm", "property": "electric field gradients and quadrupole couplings", "method": {"name": "r²SCAN", "program": "our DFT code", "known_error": "In our tests on 74 crystals, none a known magnet or with a U, 83 quadrupole couplings lay typically 10% from the measured ones, but small ones can be far off, and in four salts with nearly degenerate d orbitals Fe's Mössbauer splittings were mostly 1.6 to 3 times too large."}, "notes": ["The gradients are for atoms at rest. Vzz is the tensor's principal value of largest size. A coupling is the size of eQVzz/h, for the isotope's tabulated quadrupole moment Q (Stone, IAEA, INDC(NDS)-0833, 2021).", "The gradient at Pd is what is left of large parts that cancel. In our repeats of gradients over 0.3 × 10²¹ V/m² that passed our other checks, our DFT code's and VASP's sizes differed by over a quarter at 3 of 36 sites of Pd and 12 of 55 of Pt.", "The gradient at Ni is less sure than the known error says. In our repeats of gradients over 0.3 × 10²¹ V/m² that passed our other checks, our DFT code's and VASP's sizes differed by over a quarter at 17 of 48 sites of Ni and 12 of 44 of Ir, against 4% of all others.", "The remaining notes are on the crystal's structure and ground state.", "r²SCAN puts the magnetic metals Cr, Fe and Co too low in energy beside many of their compounds, so one that has been made can seem unstable, most of all where that element is among its competing phases.", "r²SCAN can give a metal moments that are too large, or that the real one lacks, and can choose the wrong order."], "caution": "Some of these results are doubtful; see the notes after them.", "values": {"sites": {"Cr": {"Vzz_1e21_V_per_m2": 0.8, "asymmetry": 0.0, "Vzz_axis": "along c", "isotope": "53Cr", "quadrupole_coupling_size_MHz": 2.92, "highest_NQR_line_MHz": 1.46}, "Ni": {"Vzz_1e21_V_per_m2": 2.01, "asymmetry": 0.74, "isotope": "61Ni", "quadrupole_coupling_size_MHz": 7.88, "highest_NQR_line_MHz": 4.29}, "Pd": {"Vzz_1e21_V_per_m2": -3.29, "asymmetry": 0.21, "isotope": "105Pd", "quadrupole_coupling_size_MHz": 52.4, "highest_NQR_line_MHz": 15.6}}}, "structure": {"cell": {"a": 3.686, "c": 3.649}, "sites": [["Cr", "1a", 0, 0, 0], ["Ni", "2e", 0, 0.5, 0.5], ["Pd", "1c", 0.5, 0.5, 0]], "relaxed_in": "r²SCAN", "starting_structure": "a calculated one from the Alexandria database"}, "ground_state": {"method": "r²SCAN", "program": "our DFT code", "energy_above_hull_meV_per_atom": 86, "magnetic_order": "ferrimagnetic"}, "notes_on_the_results": {"notes": ["By Löwdin's projections, Cr's d orbitals hold 5.05 electrons, and dxy + dx²−y² − (dxz + dyz)/2 − dz² is 0.00, with z along the axis of Vzz. These counts move charge from anions to cations, so they compare only between sites with like neighbours, and to about 0.03 electron. A positive imbalance makes Vzz more positive, but uneven p orbitals, which aren't counted, often outweigh it.", "At Ni and Pd, a coarser mesh of k-points may change the gradient by up to a quarter, or by 0.04 × 10²¹ V/m² where it is small.", "The gradients are those of the magnetic state, whose order, uneven filling of the orbitals or slight distortion can give a site a gradient or an asymmetry that the structure's symmetry forbids. Where it makes a site's atoms differ, the largest is given. Vzz runs from +0.65 to +0.80 at Cr. An NQR line leaves out the hyperfine field of that order, which would split it."]}, "run_times": {"this_property": ["Our DFT code, r²SCAN single point with electric field gradients, 2 runs (8 atoms, spin-polarised): 26 s (12×12×12 k-mesh) and 74 s (16×16×16 k-mesh) on 16 vCPUs (AMD EPYC).", "Our DFT code, r²SCAN single point (8 atoms, 13×13×13 k-mesh, spin-polarised): 45 s on 16 vCPUs (AMD EPYC).", "Together these used 39 vCPU-minutes."]}}